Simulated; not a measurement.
{"formula": "NbV2W3Mo6", "space_group": "Cmmm", "property": "relaxed structure and formation energy", "method": {"name": "r²SCAN", "program": "dft", "known_error": "On alloys and other crystals with few anions or none in our tests, it missed measured formation enthalpies by 0.05 eV per atom and volumes by 1.5% on average. Its competing phases and elements may have used any of our builds. Put on one zero, their energies agreed within 0.13 meV per atom in nine of ten, but about one magnetic run in fifty ended in another state."}, "notes": ["A learned potential took the relaxation's first steps, and DFT finished it. No distortion of lower symmetry was looked for, except any that an order of spins or orbitals brings, so the crystal may be unstable against one.", "The values with spin–orbit coupling rest on a further run, with no atom moved. All the others leave it out.", "The hull is built from a list of measured and predicted phases of these elements, in the same method. Most of those were relaxed by a learned potential and then loosely by DFT, which in a few left the potential's cell as it was.", "In our tests the cohesive energies of 22 transition metals missed by 0.4 eV per atom on average, and a compound carries its elements' errors in proportion.", "The states at the Fermi level are averaged over about 0.1 eV.", "A label such as W1 counts that element's sites, in the structure's order.", "The formation energy is relative to bcc Nb, bcc V, bcc W and bcc Mo.", "Our list of phases has no other structure of this formula, so none was compared."], "values": {"formation_energy_eV_per_atom": -0.059, "energy_above_hull_meV_per_atom": 51, "cohesive_energy_eV_per_atom": 6.18, "band_gap_eV": 0.0, "states_at_fermi_level_per_eV_per_atom": 0.42, "unenhanced_sommerfeld_coefficient_mJ_per_K2_per_mol_of_atoms": 1.0, "density_g_per_cm3": 11.81, "volume_Å3_per_atom": 15.49, "magnetic_order": "none", "formation_energy_with_spin_orbit_eV_per_atom": -0.054, "band_gap_with_spin_orbit_eV": 0.0, "states_at_fermi_level_with_spin_orbit_per_eV_per_atom": 0.42, "dimensions_of_bonding": 3, "is_polar": false, "nearest_neighbours_Å": {"V–Mo": 2.68, "Nb–Mo": 2.71, "W–Mo": 2.72, "W–W": 2.73}, "neighbours": {"Nb": "8 Mo (4 at 2.71 and 4 at 3.13 Å) and 6 V (4 at 2.74 and 2 at 3.12 Å)", "V": "8 Mo (2 at 2.68, 2 at 2.70 and 4 at 3.13 Å), 3 V (2 at 2.71 and 1 at 3.17 Å) and 3 Nb (2 at 2.74 and 1 at 3.12 Å)", "W1": "6 W (4 at 2.73 and 2 at 3.14 Å) and 8 Mo (4 at 2.74 and 4 at 3.16 Å)", "W2": "8 Mo (2 at 2.72, 2 at 2.73 and 4 at 3.15 Å) and 6 W (4 at 2.73 and 2 at 3.14 Å)", "Mo1": "2 V at 2.70 Å, 4 W (2 at 2.73 and 2 at 3.16 Å), 6 Mo (4 at 2.74 and 2 at 3.12 Å) and 2 Nb at 3.13 Å", "Mo2": "3 V (1 at 2.68 and 2 at 3.13 Å), 1 Nb at 2.71 Å, 6 Mo (4 at 2.71 to 2.74 and 2 at 3.12 to 3.17 Å) and 4 W (1 at 2.72, 1 at 2.74 and 2 at 3.15 Å)"}, "lowest_mixture_of_other_formulas": [{"formula": "VWMo2", "space_group": "Fm-3m", "share_of_atoms": 0.667, "formation_energy_eV_per_atom": -0.111, "structure_is_from": "OQMD"}, {"formula": "NbWMo2", "space_group": "Fm-3m", "share_of_atoms": 0.333, "formation_energy_eV_per_atom": -0.107, "structure_is_from": "OQMD"}], "energy_above_that_mixture_meV_per_atom": 51}, "structure": {"cell": {"a": 4.462, "b": 9.414, "c": 8.848}, "sites": [["Nb", "2a", 0, 0, 0], ["V", "4i", 0, 0.3314, 0], ["W", "2d", 0, 0, 0.5], ["W", "4j", 0, 0.3334, 0.5], ["Mo", "4l", 0, 0.5, 0.2476], ["Mo", "8n", 0, 0.1682, 0.248]], "relaxed_in": "r²SCAN", "before_relaxation": {"source": "a calculated one from the Alexandria database", "space_group": "Cmmm", "cell": {"a": 4.493, "b": 9.46, "c": 8.89}, "sites": [["Nb", "2a", 0, 0, 0], ["V", "4i", 0, 0.3314, 0], ["W", "2d", 0, 0, 0.5], ["W", "4j", 0, 0.3335, 0.5], ["Mo", "4l", 0, 0.5, 0.2472], ["Mo", "8n", 0, 0.1682, 0.2479]]}}, "notes_on_the_results": {"notes": ["No lower state came from starting with parallel or opposed spins."]}, "run_times": {"relaxation_and_ground_state": ["The learned potential PET-OMat, first guess at the structure, which DFT may not use (12 atoms): 8 s on 4 vCPUs (Intel Xeon).", "r²SCAN single point, 7 runs (12 atoms): from 12 s (180 k-points, light settings) to 50 s (180 k-points, spin-polarised, light settings) on 4 vCPUs (AMD EPYC), summing to 2.6 min.", "r²SCAN single point, 5 runs: from 14 s (12 atoms, 540 k-points) to 26 s (24 atoms, 90 k-points, spin-polarised, light settings) on 16 vCPUs (AMD EPYC), summing to 94 s.", "r²SCAN relaxation, 2 runs (12 atoms): 12 s (240 k-points, 6 steps) and 20 s (540 k-points, 7 steps) on 16 vCPUs (AMD EPYC).", "r²SCAN single point with band energies (12 atoms, 320 k-points, bands at 222 k-points): 20 s on 16 vCPUs (Intel Xeon).", "r²SCAN single point with density of states (12 atoms, 108 k-points, 864-point k-mesh for the density of states): 12 s on 16 vCPUs (AMD EPYC).", "r²SCAN+SOC single point with density of states (12 atoms, 108 k-points, 864-point k-mesh for the density of states): 51 s on 16 vCPUs (AMD EPYC).", "Together these used 67 vCPU-minutes."]}}